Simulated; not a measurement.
{"film": "amorphous Y₂O₃", "guest": "Be", "charge": "+2", "method": "Plane-wave PAW DFT in our DFT code, at Γ, in fixed periodic cells with one added atom of the guest. Many starts were proposed by a learned potential, and r²SCAN found every structure here, with a cutoff of 330 eV, coarse grids and a held total spin. Energies are single points at those structures, with a free spin and the program's search for lower electronic states, in r²SCAN, r²SCAN+rVV10 and PBEsol at 570 eV, and in HSE06 and DD-PBE0 at 510 eV. (The cutoffs are smooth, and the program's warnings quote their upper ends, 10% higher.) Another method may prefer another site, spin or path than r²SCAN's. DD-PBE0 is PBE0 with 1/ε∞ of exact exchange, here 0.26. A full shell with a wide gap was tested for a magnetic state only in r²SCAN. There is no spin–orbit coupling, and no thermal or zero-point term. A cell's highest filled and lowest empty Kohn–Sham levels are given where they lie at the guest, shifted for its images, which can put them outside the gap.", "cells": "The film is modelled by 6 periodic cells, with no surface, which were chosen from 12 for a low energy and a wide gap. First the learned potential PET-MAD-S 1.6 quenched them from the melt at a median rate of about 600 K/ps, with springs to keep hot anions from pairing. r²SCAN, in an earlier build of our DFT code, then aged each by keeping whichever of over 100 local disturbances lowered it, and r²SCAN+rVV10 relaxed it to zero stress. This record uses 2 of them.", "check_against_measurements": "This film and charge haven't been checked. In the method's main check, which it missed, singly charged ions' barriers in SiO₂ and As₂Se₃ were about a quarter too low. Six looser comparisons were from 56% too low to 31% too high, and four disputed or doubtful measurements were missed by factors of 2 to 9.", "known_errors": "Cells' barriers scatter by a median 21% of their mean. A missed chain leaves a barrier too high, and a missed site too low. Searched twice as hard from another seed, 11 barriers under 2.8 eV moved by a mean of 7% (37% at worst). Higher ones are usually too high: 11 moved by a mean of 12% (39% at worst), mostly downwards. The RPA, at r²SCAN's structures, differed from 113 full shells' barriers by a mean of 4%, and VASP's r²SCAN from 14 barriers by 1%. In cells four times as large, 9 barriers at charge +1 moved by a mean of 1.4%, and 3 other saddles weren't found again. Real films have rarer and deeper traps, and other defects, than a few small cells do.", "film_alone": {"atoms_in_a_cell": {"O": 63, "Y": 42}, "density_g_per_cm3": 5.17, "r²SCAN_permittivity_at_Γ_as_a_median_of_three_cells": {"static": 17.87, "optical": 3.85}, "gap_at_Γ_eV": {"r²SCAN": 4.31, "r²SCAN+rVV10": 4.23, "PBEsol": 3.71, "HSE06": 5.28, "DD-PBE0": 6.1}}, "definitions": "A cell's barrier is the highest top on the lowest chain of hops found that takes the guest from its lowest site to a site at least 10 Å away, and counts from the lowest site. The search, in r²SCAN, pulled the guest from the low sites in many directions, ran elastic bands between some of them, converged the saddles that mattered, and relaxed to both sides of each. The other methods were run only at the first site and r²SCAN's one or two highest tops, so they can miss their own highest. It's that atom's own barrier, with no field and no other defect. The charge is the whole cell's, and the barrier has no correction for its images. The film's strain energy is that of its atoms as they stand, with the guest taken away, over the untouched film. Its lasting change compares the last site with the first, each emptied and relaxed. Two of the film's atoms count as bonded up to 0.33 Å over their covalent radii's sum, unless both are Si, Ge, B or P and they share two or more N, O or C neighbours. A bond is listed as broken or made only if their distance also changes by over 0.5 Å, and a metal's contacts with metals, Si or Ge aren't listed.", "this_charge's_mean_energy_over_the_stablest_at_mid-gap_eV": {"r²SCAN": 0.0, "HSE06": 0.0}, "mean_barrier_eV": {"r²SCAN": 2.59, "r²SCAN+rVV10": 2.61, "PBEsol": 2.37, "HSE06": 2.62, "DD-PBE0": 2.63}, "methods_spread_percent_of_r²SCAN's": 10, "methods_agree_on_the_cells'_order": true, "rates": {"about": "log₁₀ of the rate a second of such a move, from each method's mean barrier, with an assumed prefactor of 10¹³ a second, no field, and the film and the charge unchanged. An error of 0.2 eV is 1.5 powers of ten at 400 °C.", "100 °C": {"r²SCAN": -22.0, "r²SCAN+rVV10": -22.3, "PBEsol": -19.0, "HSE06": -22.4, "DD-PBE0": -22.5, "r²SCAN's_slowest_and_fastest_cells": [-22.4, -21.6]}, "400 °C": {"r²SCAN": -6.4, "r²SCAN+rVV10": -6.5, "PBEsol": -4.7, "HSE06": -6.6, "DD-PBE0": -6.7, "r²SCAN's_slowest_and_fastest_cells": [-6.6, -6.2]}}, "by_cell": {"cell 1": {"search": "5 paths that a learned potential proposed, 176 pulls and 10 bands met 118 sites and 34 converged saddles, in 10,023 force calls, of which the last 4,247 gained little or nothing.", "barrier_eV": {"r²SCAN": 2.56, "r²SCAN+rVV10": 2.58, "PBEsol": 2.36, "HSE06": 2.61, "DD-PBE0": 2.63}, "r²SCAN": {"lowest_site": {"film's_bonds_changed": {"broken": {"Y–O": 16}, "made": {"Y–O": 15}}, "neighbours_Å": "O 1.55, O 1.57, O 1.57", "guest's_Bader_charge_e": 1.75, "cell's_moment_μB": 0, "film's_strain_energy_eV": 3.73, "atoms_within_3.6_Å_of_the_guest_xyz": "O -0.93 0.99 -0.76; O 0.97 0.71 1.00; O -0.62 -1.44 0.03; Y -2.62 -0.23 0.54; O -1.73 1.11 2.07; O 2.45 -0.07 -1.75; Y 2.68 1.61 -0.09; Y 2.13 -0.69 2.35; O 0.11 -1.65 2.87; Y -1.37 3.05 -0.19; Y -1.84 0.66 -2.79; Y 0.18 1.99 2.80; Y 0.21 -3.22 1.29; O -0.74 -1.25 -3.18; O -3.11 -0.83 -1.50; Y -1.73 -2.69 -1.61"}, "highest_top": {"distance_from_the_lowest_site_Å": 4.7, "film's_bonds_changed_since_then": {"broken": {"Y–O": 21}, "made": {"Y–O": 17}}, "neighbours_Å": "O 1.58, O 1.65, O 1.69, O 2.06", "guest's_Bader_charge_e": 1.74, "cell's_moment_μB": 0, "film's_strain_energy_eV": 5.28, "atoms_within_3.6_Å_of_the_guest_xyz": "O -0.82 -0.52 1.25; O 1.62 0.22 0.20; O -0.52 -0.77 -1.41; O -0.48 1.99 0.23; Y 1.38 1.90 -1.12; Y 1.33 -1.03 2.14; Y -2.41 -1.25 -0.23; Y -2.00 1.35 1.91; O -0.37 1.81 -2.56; O 2.32 -2.43 -0.56; Y 0.92 -2.39 -2.27"}, "hops": [{"top_eV": 2.45, "neighbours_at_the_top_Å": "O 1.53, O 1.57, O 1.64, Y 2.47", "next_site_eV": 1.61, "neighbours_there_Å": "O 1.52, O 1.52, O 1.56", "guest_moves_Å": 3.9, "film's_largest_move_Å": 2.0, "lesser_sites_passed": 2}, {"top_eV": 2.56, "neighbours_at_the_top_Å": "O 1.58, O 1.65, O 1.69, O 2.06", "next_site_eV": 1.92, "neighbours_there_Å": "O 1.54, O 1.58, O 1.59", "guest_moves_Å": 2.7, "film's_largest_move_Å": 1.0, "lesser_sites_passed": 2}, {"top_eV": 2.37, "neighbours_at_the_top_Å": "O 1.62, O 1.65, O 1.84, O 1.98, Y 2.68", "next_site_eV": 0.68, "neighbours_there_Å": "O 1.57, O 1.66, O 1.68, O 1.75", "guest_moves_Å": 2.5, "film's_largest_move_Å": 1.1, "lesser_sites_passed": 5}, {"top_eV": 2.21, "top_is": "the highest point of a pull or a band, as no saddle converged", "neighbours_at_the_top_Å": "O 1.55, O 1.57, O 1.83, O 2.01, Y 2.46, Y 2.72", "next_site_eV": 0.72, "neighbours_there_Å": "O 1.60, O 1.67, O 1.69, O 1.72", "guest_moves_Å": 0.1, "film's_largest_move_Å": 0.5}, {"top_eV": 2.3, "neighbours_at_the_top_Å": "O 1.52, O 1.56, O 1.58, Y 2.53", "next_site_eV": 0.72, "neighbours_there_Å": "O 1.60, O 1.63, O 1.66, O 1.66", "guest_moves_Å": 3.8, "film's_largest_move_Å": 1.6, "lesser_sites_passed": 5}, {"top_eV": 2.49, "neighbours_at_the_top_Å": "O 1.59, O 1.60, O 1.64, O 2.16, Y 2.57", "next_site_eV": 1.58, "neighbours_there_Å": "O 1.59, O 1.63, O 1.71, O 1.72, Y 2.54", "guest_moves_Å": 3.3, "film's_largest_move_Å": 1.5, "lesser_sites_passed": 3}], "film's_bonds_changed_at_the_end": {"broken": {"Y–O": 22}, "made": {"Y–O": 23}}, "lasting_change_in_the_film_eV": 0.13}}, "cell 2": {"search": "4 paths that a learned potential proposed, 176 pulls and 13 bands met 100 sites and 18 converged saddles, in 7,525 force calls, of which the last 3,870 gained little or nothing.", "barrier_eV": {"r²SCAN": 2.62, "r²SCAN+rVV10": 2.64, "PBEsol": 2.38, "HSE06": 2.62, "DD-PBE0": 2.63}, "r²SCAN": {"lowest_site": {"film's_bonds_changed": {"broken": {"Y–O": 9}, "made": {"Y–O": 8}}, "neighbours_Å": "O 1.55, O 1.57, O 1.57, Y 3.21", "guest's_Bader_charge_e": 1.74, "cell's_moment_μB": 0, "film's_strain_energy_eV": 3.53, "atoms_within_3.6_Å_of_the_guest_xyz": "O -1.43 -0.59 0.10; O 0.43 1.16 -0.96; O 1.11 -0.64 0.92; Y 2.61 0.53 -0.80; Y -0.56 -1.48 2.37; O 1.99 -1.54 -1.48; O 1.14 2.11 1.72; Y -2.90 1.16 0.55; Y 0.03 -1.88 -2.61; Y 0.05 3.23 0.06; Y 2.31 -2.61 0.53; O -2.24 0.68 2.68"}, "highest_top": {"distance_from_the_lowest_site_Å": 9.1, "film's_bonds_changed_since_then": {"broken": {"Y–O": 7}, "made": {"Y–O": 7}}, "neighbours_Å": "O 1.55, O 1.58, O 1.60, Y 2.48, Y 2.52, Y 2.60", "guest's_Bader_charge_e": 1.73, "cell's_moment_μB": 0, "film's_strain_energy_eV": 5.42, "atoms_within_3.6_Å_of_the_guest_xyz": "O 1.50 0.03 0.38; O -0.35 -0.40 -1.48; O -1.15 0.50 0.99; O -0.71 -2.23 0.75; Y -2.35 -0.62 -0.47; Y 1.57 0.97 -1.72; Y 0.57 -1.06 2.31; O -0.25 2.60 -1.24; O 1.30 0.83 3.10; O 2.09 -2.48 1.25; Y -2.23 2.75 -0.06; O 2.51 2.53 -0.40"}, "hops": [{"top_eV": 1.24, "neighbours_at_the_top_Å": "O 1.43, O 1.44, Y 3.17", "next_site_eV": 0.26, "neighbours_there_Å": "O 1.53, O 1.53, O 1.59", "guest_moves_Å": 2.0, "film's_largest_move_Å": 0.9}, {"top_eV": 2.6, "neighbours_at_the_top_Å": "O 1.50, O 1.51, O 2.15", "next_site_eV": 1.92, "neighbours_there_Å": "O 1.53, O 1.56, O 1.56", "guest_moves_Å": 2.2, "film's_largest_move_Å": 1.5, "lesser_sites_passed": 2}, {"top_eV": 2.35, "neighbours_at_the_top_Å": "O 1.58, O 1.67, O 1.74, O 2.04", "next_site_eV": 0.38, "neighbours_there_Å": "O 1.52, O 1.53, O 1.54", "guest_moves_Å": 1.5, "film's_largest_move_Å": 1.5}, {"top_eV": 1.79, "neighbours_at_the_top_Å": "O 1.49, O 1.50", "next_site_eV": 0.61, "neighbours_there_Å": "O 1.55, O 1.56, O 1.59", "guest_moves_Å": 2.1, "film's_largest_move_Å": 1.1, "lesser_sites_passed": 1}, {"top_eV": 1.72, "neighbours_at_the_top_Å": "O 1.46, O 1.48, Y 3.27", "next_site_eV": 0.76, "neighbours_there_Å": "O 1.55, O 1.55, O 1.56", "guest_moves_Å": 1.5, "film's_largest_move_Å": 1.1}, {"top_eV": 2.62, "neighbours_at_the_top_Å": "O 1.55, O 1.58, O 1.60, Y 2.48, Y 2.52, Y 2.60", "next_site_eV": 1.25, "neighbours_there_Å": "O 1.54, O 1.56, O 1.59", "guest_moves_Å": 3.9, "film's_largest_move_Å": 1.4, "lesser_sites_passed": 1}], "film's_bonds_changed_at_the_end": {"broken": {"Y–O": 13}, "made": {"Y–O": 12}}, "lasting_change_in_the_film_eV": 0.15}}}, "run_times": ["further relaxations at one charge, in r²SCAN at the searches' cutoff, in our DFT code, 2 runs (106 atoms): 67 to 79 s each on one H100.", "a stretch of the search for hops, in r²SCAN at the searches' cutoff, in our DFT code, 4 runs (106 atoms): 329 to 543 s each on one H100.", "searches for saddles and their ends with a learned potential, and not DFT, 4 runs (106 atoms): 423 to 788 s each on one shared H100.", "saddles from proposed paths, in r²SCAN at the searches' cutoff, in our DFT code, 2 runs (106 atoms): 88 to 140 s each on one H100.", "bands that could complete a lower chain, in r²SCAN at the searches' cutoff, in our DFT code, 2 runs (106 atoms): 35 to 46 s each on one H100.", "single points in r²SCAN, with the search for lower states, in our DFT code, 8 runs (105 to 106 atoms): 131 to 726 s each on 8 vCPUs (AMD EPYC 9755).", "single points in r²SCAN, then r²SCAN+rVV10, then PBEsol, with the search for lower states, in our DFT code, 6 runs (106 atoms): 126 to 192 s each on 8 vCPUs (AMD EPYC 9755).", "single points in HSE06, then DD-PBE0, with the search for lower states, in our DFT code, 6 runs (106 atoms): 15 to 26 s each on one H100.", "relaxations of the film with the guest taken out, in r²SCAN at the searches' cutoff, in our DFT code, 2 runs (105 atoms): 361 to 376 s each on 4 vCPUs (AMD EPYC 9755)."]}